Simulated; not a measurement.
{"formula": "HoRuGa3", "space_group": "Pm-3m", "property": "relaxed structure and formation energy", "method": {"name": "r²SCAN", "program": "our DFT code", "known_error": "On compounds of trivalent lanthanides with 4f in the core in our tests, it missed measured volumes by 1.5% and five formation enthalpies by 0.1 eV per atom on average. Its competing phases and elements may have used one too. Put on one zero, their energies agreed within 0.13 meV per atom in nine of ten, but about one magnetic run in fifty ended in another state."}, "notes": ["A learned potential took the relaxation's first steps, and DFT finished it. No distortion of lower symmetry was looked for, except any that an order of spins or orbitals brings, so the crystal may be unstable against one.", "The hull is built from a list of measured and predicted phases of these elements, in the same method. Most of those were relaxed by a learned potential and then loosely by DFT, which in a few left the potential's cell as it was.", "The states at the Fermi level are averaged over about 0.1 eV.", "A label such as Ga1 counts that element's sites, in the structure's order.", "Our list of phases has no other structure of this formula, so none was compared.", "Ho is calculated as trivalent, with its 4f electrons held in the core, so their moment and levels are left out. Its PAW file is pslibrary's, regenerated with an added f projector that was set by agreement with VASP.", "Holding 4f in the core leaves false steps in formation energy from one lanthanide to the next. The energy above the hull mostly cancels these steps. A frozen 4f shell overstates the lanthanides' contraction. In our r²SCAN tests against measured cells, insulators' volumes were typically 2% too large with Pr or Nd and 1 to 2% too small with Dy to Tm, against 0.5% too large with Y, La or Lu."], "values": {"formation_energy_eV_per_atom": -0.642, "energy_above_hull_meV_per_atom": 0, "band_gap_eV": 0.0, "states_at_fermi_level_per_eV_per_atom": 0.32, "unenhanced_sommerfeld_coefficient_mJ_per_K2_per_mol_of_atoms": 0.76, "density_g_per_cm3": 9.21, "volume_Å3_per_atom": 17.13, "magnetic_order_without_4f_moments": "none", "dimensions_of_bonding": 3, "is_polar": false, "nearest_neighbours_Å": {"Ru–Ga": 2.64, "Ho–Ga": 2.93}, "neighbours": {"Ho": "10 Ga (8 at 2.93 and 2 at 3.18 Å) and 4 Ru at 3.18 Å", "Ru": "8 Ga at 2.64 Å and 4 Ho at 3.18 Å [cuboctahedron]", "Ga1": "6 Ho at 3.18 Å and 8 Ga at 3.19 Å", "Ga2": "3 Ru at 2.64 Å, 4 Ga (3 at 2.68 and 1 at 3.19 Å) and 3 Ho at 2.93 Å"}, "lowest_mixture_of_other_formulas": [{"formula": "Ho2Ru5Ga9", "space_group": "I4/mmm", "share_of_atoms": 0.64, "formation_energy_eV_per_atom": -0.575, "structure_is_by_analogy": true}, {"formula": "HoGa2", "space_group": "P6/mmm", "share_of_atoms": 0.36, "formation_energy_eV_per_atom": -0.751, "structure_is_from": "the Materials Project"}], "energy_above_that_mixture_meV_per_atom": -3}, "structure": {"cell": {"a": 6.358}, "sites": [["Ho", "3c", 0, 0.5, 0.5], ["Ru", "3d", 0.5, 0, 0], ["Ga", "1b", 0.5, 0.5, 0.5], ["Ga", "8g", 0.2107, 0.2107, 0.2107]], "relaxed_in": "r²SCAN", "before_relaxation": {"source": "a calculated one from the Materials Project", "space_group": "Pm-3m", "cell": {"a": 6.362}, "sites": [["Ho", "3c", 0, 0.5, 0.5], ["Ru", "3d", 0.5, 0, 0], ["Ga", "1b", 0.5, 0.5, 0.5], ["Ga", "8g", 0.2097, 0.2097, 0.2097]]}}, "notes_on_the_results": {"notes": ["The formation energy is relative to hcp Ho (taken without spin, though weak 5d moments would lower it by about 20 meV per atom), hcp Ru and α-Ga.", "The relaxed crystal is itself among the listed phases, one from the Materials Project, and the Materials Project or the COD lists a sample in its space group.", "No lower state came from starting with parallel or opposed spins."]}, "run_times": {"relaxation_and_ground_state": ["Our DFT code, r²SCAN single point, 7 runs (15 atoms): from 11 s (128 k-points, light settings) to 23 s (128 k-points, spin-polarised, light settings) on 4 vCPUs (AMD EPYC), summing to 2.1 min.", "Our DFT code, r²SCAN single point, 2 runs (30 atoms, spin-polarised, light settings): 18 s (4×4×4 k-mesh) and 24 s (64 k-points) on 16 vCPUs (AMD EPYC).", "Our DFT code, r²SCAN relaxation (15 atoms, 128 k-points, 4 steps): 17 s on 4 vCPUs (AMD EPYC).", "Our DFT code, r²SCAN single point with band energies (15 atoms, 256 k-points, bands at 44 k-points): 10 s on 16 vCPUs (AMD EPYC).", "Together these used 23 vCPU-minutes."]}}